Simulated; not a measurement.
{"reaction": "[Sc(NMe2)3]2 → 2 Sc(NMe2)3", "what": "Splitting the dimer of tris(dimethylamido)scandium, in the gas", "ligands": {"NMe2": "dimethylamido"}, "about": "Each species is calculated as one uncharged molecule in vacuum, in its lowest form found, whatever its form in a real solid, liquid or vapour. Molecules are chosen to fill series, and some have never been made.", "series": ["Splitting the dimer of M(NMe2)3, in the gas", "Splitting the dimer of ScZ3, in the gas"], "method": {"program": "The DFT code, in Gaussian basis sets, with all electrons and scalar relativity (X2C).", "structures": "Shapes, conformers and spins were searched with the learned potential OrbMol-v2. The lowest few of each spin were then relaxed in PBE0-D3(BJ), which also gave the harmonic vibrations. That used x2c-TZVPPall on C and H, and the energies' basis on other atoms.", "energies": "Single points on those structures, each with a search for lower electronic states, in x2c-TZVPPall (quadruple zeta from K on) with added diffuse functions, and with no counterpoise correction. Open shells are unrestricted, and so is a singlet where that lowers it. Each species has the spin that is lowest in ωB97M-V, which is the main method. ωB97M(2) is a double hybrid.", "thermal_terms": "An ideal gas at 1 bar, of rigid rotors with PBE0-D3(BJ)'s unscaled harmonic vibrations. The entropy of modes under about 100 cm⁻¹ is damped by Grimme's formula. Only one conformer counts, so entropies and free energies of floppy molecules are rough. All the methods share these terms, and the spin–orbit shift.", "charges_and_bond_orders": "Intrinsic charges and spin populations come from the DFT code's own form of intrinsic atomic orbitals, and bond orders are Wiberg–Mayer indices in similar orbitals.", "spin_orbit_coupling": "Only degenerate radicals' first-order lowering is counted, from their PBE0 orbitals, or for a free atom from the DFT code's built-in PBE atom."}, "check_against_measurements": "This reaction counts as unchecked, as the check had too few cases like it. On 20 measured enthalpies of splitting dimers (halides of Li, Na, K, Al, Ga, In, Sn and Fe, and Al2Me6), ωB97M-V is off by a mean of 5 kJ/mol (3.1%), and passes the marks that were set beforehand.", "check_of_the_search": "Of 139 random reactions that were searched again, with 2.5 times the effort and other random starts, 0 of 263 species and 2 of 32 saddles came out over 4 kJ/mol lower. The largest fall in a barrier was 41 kJ/mol (13%). The reaction enthalpies moved by a mean of 0.1 kJ/mol (0.04%). That leaves out 1 whose repeat hadn't ended.", "products_less_reactants": {"enthalpy_at_298_K_kJ_per_mol": {"ωB97M-V": 254.1, "PBE0-D3(BJ)": 248.7, "r²SCAN-D4": 240.6, "ωB97M(2)": 262.3}, "agreement": "The 4 values agree on its sign. They span 22 kJ/mol, or 9% of ωB97M-V's.", "its_parts_kJ_per_mol": {"ωB97M-V electronic energy": 259.1, "spin–orbit shift": 0.0, "PBE0-D3(BJ) zero-point energy": -5.1, "heating to 298 K": 0.2}, "PBE0-D3(BJ)_entropy_at_298_K_J_per_mol_K": 194, "ωB97M-V_Gibbs_energy_at_1_bar_kJ_per_mol": {"298 K": 196, "500 K": 157, "700 K": 118}, "D3(BJ)_dispersion's_part_of_PBE0's_value_kJ_per_mol": 55.3}, "ceilings_on_the_rate": {"method": "A rough ceiling, as no path was searched: the equilibrium constant, times the rate at which the two products would rejoin if every collision of hard spheres 5 Å across did so, and at most kT/h. A barrier to rejoining, a change of spin or the need to line up makes the real rate lower, perhaps by powers of ten. It's the forward rate alone, in the high-pressure limit, so a small molecule at a reactor's pressure can be far slower, and a surface far faster. The rates aren't checked against measurements, and an error of 10 kJ/mol changes one 8-fold at 300 °C. The methods share their entropies, whose error can be tenfold too, and isn't in the spread.", "200 °C": {"log10_of_the_rate_per_s": {"ωB97M-V": -8.6, "PBE0-D3(BJ)": -8.0, "r²SCAN-D4": -7.1, "ωB97M(2)": -9.5}, "spread_across_methods_in_powers_of_ten": 2.4, "in_ωB97M-V": {"set_by": "the products' parting", "ΔH_kJ_per_mol": 251, "log10_of_the_prefactor_of_exp(−ΔH/RT)_per_s": 19.2}}, "300 °C": {"log10_of_the_rate_per_s": {"ωB97M-V": -3.7, "PBE0-D3(BJ)": -3.2, "r²SCAN-D4": -2.5, "ωB97M(2)": -4.5}, "spread_across_methods_in_powers_of_ten": 2.0, "in_ωB97M-V": {"set_by": "the products' parting", "ΔH_kJ_per_mol": 250, "log10_of_the_prefactor_of_exp(−ΔH/RT)_per_s": 19.0}}, "400 °C": {"log10_of_the_rate_per_s": {"ωB97M-V": -0.4, "PBE0-D3(BJ)": 0.1, "r²SCAN-D4": 0.7, "ωB97M(2)": -1.0}, "spread_across_methods_in_powers_of_ten": 1.7, "in_ωB97M-V": {"set_by": "the products' parting", "ΔH_kJ_per_mol": 248, "log10_of_the_prefactor_of_exp(−ΔH/RT)_per_s": 18.9}}}, "species": [{"species": "[Sc(NMe2)3]2", "name": "tris(dimethylamido)scandium dimer", "formula": "C12H36N6Sc2", "spin": "singlet", "starts_relaxed": {"by the learned potential": 88, "by DFT, until clearly higher": 3}, "in_PBE0-D3(BJ)": {"bonds_to_the_centre": [{"ligand": "NMe2", "count": 3, "distances_Å": {"Sc–N": 1.998}, "bond_order": 0.88, "relaxed_force_constant_N_per_m": 250, "ligand's_intrinsic_charge_e": -0.43}, {"ligand": "NMe2", "count": 1, "distances_Å": {"Sc–N": 2.009}, "bond_order": 0.86, "relaxed_force_constant_N_per_m": 244, "ligand's_intrinsic_charge_e": -0.44}, {"ligand": "NMe2", "count": 2, "binds": "bridging", "distances_Å": {"Sc–N": [2.196, 2.214]}, "sum_of_those_bonds'_orders": 0.92, "ligand's_intrinsic_charge_e": -0.42}], "angles_degrees": {"N–Sc–N": [86, 110, 114, 115, 118]}, "distance_between_the_centres_Å": 3.194, "bond_order_between_the_centres": 0.03, "centre's_charge_e": {"intrinsic": 1.27, "Bader": 1.97}, "dipole_moment_D": 0.55, "highest_filled_level_eV": -5.6, "orbital_gap_eV": 4.86, "zero_point_energy_kJ_per_mol": 1281.6, "entropy_at_298_K_J_per_mol_K": 834, "strongest_harmonic_infrared_bands_[cm⁻¹,km/mol]": [[433, 271], [978, 285], [992, 218], [2945, 791], [2970, 582]], "atoms_Å": "Sc 0.000 0.000 0.000; C 1.348 -0.524 2.774; N 1.432 -0.322 1.355; C 2.789 -0.393 0.885; H 1.920 0.232 3.335; H 0.310 -0.463 3.112; H 1.740 -1.507 3.080; H 2.847 -0.240 -0.202; H 3.256 -1.370 1.091; H 3.435 0.371 1.346; C -1.034 0.346 -5.075; N 0.366 0.169 -4.802; C 1.132 0.193 -6.021; H -1.435 -0.444 -5.729; H -1.628 0.328 -4.156; H -1.245 1.307 -5.573; H 1.023 1.146 -6.563; H 0.824 -0.603 -6.717; H 2.196 0.049 -5.816; C -3.008 0.898 0.729; N -1.857 0.047 0.730; C -2.096 -1.191 1.422; H -3.877 0.428 0.238; H -2.802 1.832 0.200; H -3.331 1.165 1.748; H -1.202 -1.836 1.401; H -2.342 -1.048 2.487; H -2.916 -1.777 0.976; Sc 1.163 -0.069 -2.974; C 0.951 -2.662 -1.339; N 0.146 -1.484 -1.637; C -1.168 -1.904 -2.111; H 0.467 -3.304 -0.591; H 1.925 -2.377 -0.937; H 1.120 -3.286 -2.229; H -1.682 -2.536 -1.374; H -1.814 -1.042 -2.294; H -1.107 -2.477 -3.046; C -0.670 2.184 -1.930; N 0.546 1.487 -1.522; C 1.571 2.462 -1.172; H -0.533 2.753 -2.858; H -1.011 2.895 -1.164; H -1.491 1.479 -2.100; H 1.256 3.105 -0.338; H 2.494 1.962 -0.878; H 1.807 3.129 -2.013; C 3.697 1.001 -3.545; N 3.157 -0.203 -2.969; C 4.187 -1.135 -2.618; H 4.289 0.808 -4.454; H 2.895 1.695 -3.843; H 4.345 1.554 -2.846; H 4.873 -0.731 -1.855; H 3.761 -2.057 -2.216; H 4.807 -1.412 -3.484"}}, {"species": "Sc(NMe2)3", "name": "tris(dimethylamido)scandium", "formula": "C6H18N3Sc", "spin": "singlet", "starts_relaxed": {"by the learned potential": 32, "by DFT, until clearly higher": 1}, "in_PBE0-D3(BJ)": {"bonds_to_the_centre": [{"ligand": "NMe2", "count": 3, "distances_Å": {"Sc–N": 2.002}, "bond_order": 0.87, "relaxed_force_constant_N_per_m": 249, "ligand's_intrinsic_charge_e": -0.44}], "angles_degrees": {"N–Sc–N": [120]}, "centre's_charge_e": {"intrinsic": 1.33, "Bader": 1.96}, "dipole_moment_D": 0.0, "highest_filled_level_eV": -5.62, "orbital_gap_eV": 4.54, "zero_point_energy_kJ_per_mol": 638.2, "entropy_at_298_K_J_per_mol_K": 514, "strongest_harmonic_infrared_bands_[cm⁻¹,km/mol]": [[572, 254], [985, 449], [2952, 849], [2979, 336], [3073, 206]], "atoms_Å": "Sc 0.000 0.000 0.000; C 2.988 -0.201 -0.619; N 1.843 -0.782 0.034; C 2.196 -2.002 0.711; H 3.797 0.023 0.093; H 2.726 0.741 -1.112; H 3.414 -0.866 -1.386; H 1.322 -2.458 1.185; H 2.615 -2.750 0.020; H 2.950 -1.840 1.498; C -1.607 2.252 -1.295; N -0.480 1.360 -1.390; C 0.252 1.579 -2.611; H -2.148 2.105 -0.355; H -2.327 2.105 -2.116; H -1.299 3.308 -1.327; H 0.661 2.600 -2.676; H -0.379 1.433 -3.501; H 1.093 0.884 -2.698; C -1.049 -1.242 2.592; N -1.360 -0.580 1.352; C -2.781 -0.390 1.209; H -1.410 -0.674 3.464; H -1.502 -2.244 2.657; H 0.032 -1.364 2.716; H -3.023 0.088 0.255; H -3.328 -1.345 1.237; H -3.201 0.240 2.009"}}], "notes_on_the_results": {"remarks": ["The dimer is bridged by 2 NMe2."]}, "run_times": ["search over shapes, conformers and spins, with the learned potential OrbMol-v2, 2 runs (28 to 56 atoms): 328 to 2,555 s each on 4 vCPUs (AMD EPYC).", "PBE0-D3(BJ) relaxations and vibrations, in the DFT code (56 atoms): 1,463 s on 32 vCPUs (AMD EPYC).", "single points in four functionals, with PBE0's charges and bond orders, in the DFT code (56 atoms): 415 s on 32 vCPUs (AMD EPYC).", "PBE0-D3(BJ) relaxations and vibrations, in the DFT code (28 atoms): 243 s on 16 vCPUs (AMD EPYC).", "single points in four functionals, with PBE0's charges and bond orders, in the DFT code (28 atoms): 144 s on 16 vCPUs (AMD EPYC)."]}